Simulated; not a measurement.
{"series": "Tl on Ga in GaAs", "what_changes": "the dopant's concentration, and with it the shape of its ordered array", "about": "These values are gathered from the members' own records, and the series may have further members that aren't given here. A pair of members is compared in the methods that have both. The methods disagree on it if two put it in opposite orders, each by more than any stated margin, and it's otherwise too close to tell if one is within that margin. Signs are counted likewise. A percentage is null where the mean size is within the margin. Agreement between methods doesn't show that they're right.", "quantities": [{"quantity": "free electrons for each dopant, with holes negative", "methods_and_checks": ["Plane-wave PAW calculations in VASP 6.6.1 (our patched build) of ordered supercells with the undoped lattice, on r²SCAN's structures (with rVV10 in a layered host), with no spin–orbit coupling. Our own script unfolds their bands onto the host's."], "members": [{"member": "1.56% of the Ga sites (3.4×10²⁰ cm⁻³)", "r²SCAN": 0.0, "TASK": 0.0, "LAK": 0.0}, {"member": "3.12% of the Ga sites (6.9×10²⁰ cm⁻³)", "HSE06": 0.0, "r²SCAN": 0.0, "TASK": 0.0, "LAK": 0.0}, {"member": "6.25% of the Ga sites (1.4×10²¹ cm⁻³)", "HSE06": 0.0, "r²SCAN": 0.0, "TASK": 0.0, "LAK": 0.0}], "agreement": {"margin": 0.15, "all methods": {"on_each_member's_sign": {"agree": 0, "disagree": 0, "too_close_to_tell": 3}, "on_each_pair's_order": {"agree": 0, "disagree": 0, "too_close_to_tell": 3}}, "TASK against r²SCAN": {"on_each_member's_sign": {"agree": 0, "disagree": 0, "too_close_to_tell": 3}, "on_each_pair's_order": {"agree": 0, "disagree": 0, "too_close_to_tell": 3}, "mean_difference": 0.0, "mean_absolute_difference_as_percent_of_the_mean_size": null, "mean_absolute_difference_in_changes_between_members_as_percent_of_their_mean_size": null}, "LAK against r²SCAN": {"on_each_member's_sign": {"agree": 0, "disagree": 0, "too_close_to_tell": 3}, "on_each_pair's_order": {"agree": 0, "disagree": 0, "too_close_to_tell": 3}, "mean_difference": 0.0, "mean_absolute_difference_as_percent_of_the_mean_size": null, "mean_absolute_difference_in_changes_between_members_as_percent_of_their_mean_size": null}, "HSE06 against r²SCAN": {"on_each_member's_sign": {"agree": 0, "disagree": 0, "too_close_to_tell": 2}, "on_each_pair's_order": {"agree": 0, "disagree": 0, "too_close_to_tell": 1}, "mean_difference": 0.0, "mean_absolute_difference_as_percent_of_the_mean_size": null, "mean_absolute_difference_in_changes_between_members_as_percent_of_their_mean_size": null}}}, {"quantity": "the gap between the cell's own filled and empty bands, at the undoped lattice, in eV", "methods_and_checks": ["Plane-wave PAW calculations in VASP 6.6.1 (our patched build) of ordered supercells with the undoped lattice, on r²SCAN's structures (with rVV10 in a layered host), with no spin–orbit coupling. Our own script unfolds their bands onto the host's. It's over the k-points that were run, and counts the dopant's own bands. It's negative where they overlap, and isn't given where the carriers are clearly free or a band is partly filled. "], "members": [{"member": "1.56% of the Ga sites (3.4×10²⁰ cm⁻³)", "r²SCAN": 0.905, "TASK": 1.51, "LAK": 1.386}, {"member": "3.12% of the Ga sites (6.9×10²⁰ cm⁻³)", "HSE06": 1.262, "r²SCAN": 0.887, "TASK": 1.485, "LAK": 1.359}, {"member": "6.25% of the Ga sites (1.4×10²¹ cm⁻³)", "HSE06": 1.223, "r²SCAN": 0.849, "TASK": 1.43, "LAK": 1.299}], "agreement": {"margin": 0.01, "all methods": {"on_each_member's_sign": {"agree": 3, "disagree": 0}, "on_each_pair's_order": {"agree": 3, "disagree": 0}}, "TASK against r²SCAN": {"on_each_member's_sign": {"agree": 3, "disagree": 0}, "on_each_pair's_order": {"agree": 3, "disagree": 0}, "mean_difference": 0.595, "mean_absolute_difference_as_percent_of_the_mean_size": 67.6, "mean_absolute_difference_in_changes_between_members_as_percent_of_their_mean_size": 42.9}, "LAK against r²SCAN": {"on_each_member's_sign": {"agree": 3, "disagree": 0}, "on_each_pair's_order": {"agree": 3, "disagree": 0}, "mean_difference": 0.468, "mean_absolute_difference_as_percent_of_the_mean_size": 53.1, "mean_absolute_difference_in_changes_between_members_as_percent_of_their_mean_size": 55.4}, "HSE06 against r²SCAN": {"on_each_member's_sign": {"agree": 2, "disagree": 0}, "on_each_pair's_order": {"agree": 1, "disagree": 0}, "mean_difference": 0.375, "mean_absolute_difference_as_percent_of_the_mean_size": 43.1, "mean_absolute_difference_in_changes_between_members_as_percent_of_their_mean_size": 2.6}}}, {"quantity": "the change in the gap between the host's band edges, at the undoped lattice, in eV", "methods_and_checks": ["Plane-wave PAW calculations in VASP 6.6.1 (our patched build) of ordered supercells with the undoped lattice, on r²SCAN's structures (with rVV10 in a layered host), with no spin–orbit coupling. Our own script unfolds their bands onto the host's. None of these functionals has the carriers' dynamical screening, which narrows a real doped crystal's gap, and only the hybrid has part of their exchange. The gap's narrowing by carriers missed our check: for Si in β-Ga₂O₃ and Zn in GaAs, HSE06 gave only about 12% of that inferred from measurements, and the meta-GGAs about 5%. For 11 isovalent dopants in tetrahedral hosts and In₂O₃, HSE06's change of gap, with the lattice free, always had the measured sign, and a median error of 0.02 eV, or 18% (15 to 34% in the meta-GGAs). It missed our check on the differences between one host's dopants. The array's shape matters. For 147 dopants in two shapes of cell, scaled to one concentration, r²SCAN's change of gap differed by a median of 0.012 eV (28% of it), and for one in ten by over 0.04 eV, or more than its own size. The edges are the host's own, at Γ and at Γ, and each is the mean of any states that the dopant splits, at one k-point of the cell. Its own states, a split-off one or another valley may lie further into the gap."], "members": [{"member": "1.56% of the Ga sites (3.4×10²⁰ cm⁻³)", "r²SCAN": -0.021, "TASK": -0.032, "LAK": -0.029}, {"member": "3.12% of the Ga sites (6.9×10²⁰ cm⁻³)", "HSE06": -0.042, "r²SCAN": -0.04, "TASK": -0.065, "LAK": -0.055}, {"member": "6.25% of the Ga sites (1.4×10²¹ cm⁻³)", "HSE06": -0.078, "r²SCAN": -0.075, "TASK": -0.107, "LAK": -0.105}], "agreement": {"margin": 0.01, "all methods": {"on_each_member's_sign": {"agree": 3, "disagree": 0}, "on_each_pair's_order": {"agree": 3, "disagree": 0}}, "TASK against r²SCAN": {"on_each_member's_sign": {"agree": 3, "disagree": 0}, "on_each_pair's_order": {"agree": 3, "disagree": 0}, "mean_difference": -0.0227, "mean_absolute_difference_as_percent_of_the_mean_size": 50.0, "mean_absolute_difference_in_changes_between_members_as_percent_of_their_mean_size": 38.9}, "LAK against r²SCAN": {"on_each_member's_sign": {"agree": 3, "disagree": 0}, "on_each_pair's_order": {"agree": 3, "disagree": 0}, "mean_difference": -0.0177, "mean_absolute_difference_as_percent_of_the_mean_size": 39.0, "mean_absolute_difference_in_changes_between_members_as_percent_of_their_mean_size": 40.7}, "HSE06 against r²SCAN": {"on_each_member's_sign": {"agree": 2, "disagree": 0}, "on_each_pair's_order": {"agree": 1, "disagree": 0}, "mean_difference": -0.0025, "mean_absolute_difference_as_percent_of_the_mean_size": 4.3, "mean_absolute_difference_in_changes_between_members_as_percent_of_their_mean_size": 2.9}}}, {"quantity": "the change in the gap once the lattice is free, in eV", "methods_and_checks": ["Plane-wave PAW calculations in VASP 6.6.1 (our patched build) of ordered supercells with the undoped lattice, on r²SCAN's structures (with rVV10 in a layered host), with no spin–orbit coupling. Our own script unfolds their bands onto the host's. None of these functionals has the carriers' dynamical screening, which narrows a real doped crystal's gap, and only the hybrid has part of their exchange. The gap's narrowing by carriers missed our check: for Si in β-Ga₂O₃ and Zn in GaAs, HSE06 gave only about 12% of that inferred from measurements, and the meta-GGAs about 5%. For 11 isovalent dopants in tetrahedral hosts and In₂O₃, HSE06's change of gap, with the lattice free, always had the measured sign, and a median error of 0.02 eV, or 18% (15 to 34% in the meta-GGAs). It missed our check on the differences between one host's dopants. The array's shape matters. For 147 dopants in two shapes of cell, scaled to one concentration, r²SCAN's change of gap differed by a median of 0.012 eV (28% of it), and for one in ten by over 0.04 eV, or more than its own size. The edges are the host's own, at Γ and at Γ, and each is the mean of any states that the dopant splits, at one k-point of the cell. Its own states, a split-off one or another valley may lie further into the gap. To that is added the undoped host's change of gap, in r²SCAN, under the strain that would free the doped cell."], "members": [{"member": "1.56% of the Ga sites (3.4×10²⁰ cm⁻³)", "r²SCAN": -0.059, "TASK": -0.07, "LAK": -0.067}, {"member": "3.12% of the Ga sites (6.9×10²⁰ cm⁻³)", "HSE06": -0.117, "r²SCAN": -0.115, "TASK": -0.14, "LAK": -0.13}, {"member": "6.25% of the Ga sites (1.4×10²¹ cm⁻³)", "HSE06": -0.228, "r²SCAN": -0.226, "TASK": -0.257, "LAK": -0.255}], "agreement": {"margin": 0.01, "all methods": {"on_each_member's_sign": {"agree": 3, "disagree": 0}, "on_each_pair's_order": {"agree": 3, "disagree": 0}}, "TASK against r²SCAN": {"on_each_member's_sign": {"agree": 3, "disagree": 0}, "on_each_pair's_order": {"agree": 3, "disagree": 0}, "mean_difference": -0.0223, "mean_absolute_difference_as_percent_of_the_mean_size": 16.8, "mean_absolute_difference_in_changes_between_members_as_percent_of_their_mean_size": 12.0}, "LAK against r²SCAN": {"on_each_member's_sign": {"agree": 3, "disagree": 0}, "on_each_pair's_order": {"agree": 3, "disagree": 0}, "mean_difference": -0.0173, "mean_absolute_difference_as_percent_of_the_mean_size": 13.0, "mean_absolute_difference_in_changes_between_members_as_percent_of_their_mean_size": 12.6}, "HSE06 against r²SCAN": {"on_each_member's_sign": {"agree": 2, "disagree": 0}, "on_each_pair's_order": {"agree": 1, "disagree": 0}, "mean_difference": -0.002, "mean_absolute_difference_as_percent_of_the_mean_size": 1.2, "mean_absolute_difference_in_changes_between_members_as_percent_of_their_mean_size": 0.0}}}, {"quantity": "the lattice's mean linear strain over the dopants' density, in Å³", "methods_and_checks": ["r²SCAN in VASP 6.6.1 (our patched build): the stress of an ordered supercell, relaxed at the undoped lattice, over the host's stiffness. Against measured lattices, for 17 dopants in Si, Ge, diamond, GaAs, GaSb and two oxides, the median error in the strain over the dopants' density was 0.25 Å³, or 9%, with every sign right, which passed our check. In those oxides, Nb's in SrTiO₃ was 1% too large, and Sn's in In₂O₃ 37% too small. It has no layered host."], "members": [{"member": "1.56% of the Ga sites (3.4×10²⁰ cm⁻³)", "r²SCAN": 4.56}, {"member": "3.12% of the Ga sites (6.9×10²⁰ cm⁻³)", "r²SCAN": 4.57}, {"member": "6.25% of the Ga sites (1.4×10²¹ cm⁻³)", "r²SCAN": 4.57}]}]}